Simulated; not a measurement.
{"defect": "H in place of O", "place": "1.5 Å from the electrode's outer plane at interface 1", "stack": "amorphous Al₂O₃ between W(110) electrodes with 6.2 more O per nm²", "series": ["H in place of O, in a stack of amorphous Al₂O₃ between W(110) electrodes with 6.2 more O per nm², by its depth", "Impurities in place of O at interface 1, in a stack of amorphous Al₂O₃ between W(110) electrodes with 6.2 more O per nm², by the element", "H in place of O at the interface, for amorphous Al₂O₃ between electrodes, by the electrode"], "model": "The clean cell has 259 atoms and an area of 114 Å², with sides of 10.4 and 11.0 Å. It repeats the electrode and the oxide with no vacuum, so it's a shorted capacitor with two interfaces, whose outer planes of metal are 19.1 Å apart. The electrode is 5 atomic planes of bcc W(110). It has r²SCAN's lattice. The oxide has 7 O atoms beyond its formula for each interface. So thin a glass lies partly in layers along the electrodes. The learned potential PET-MAD melted the oxide and cooled it over 19 ps to its bulk's density, with springs that kept the electrode whole and the layers from mixing. r²SCAN took the lowest of 3 such stacks, tried 14 local disturbances on it (none of the last round lowered it by over 0.06 eV), and relaxed its atoms and period. It is one model, and a real interface has many structures. A barrier comes from a straight line through the oxide's inner potentials, extended towards the metal, though in a glass they can bend. ", "method": "Plane-wave PAW DFT, with waves that fade out about a cutoff of 510 eV and end at 561, a shifted 2×2×1 k-mesh and 0.2 eV of Gaussian smearing, extrapolated to none. The meta-GGA r²SCAN relaxed all the atoms. The screened hybrid HSE06, the meta-GGA LAK and the GGA PBEsol are single points on its structures. Each functional's last run had a search for lower electronic states, and a free spin unless a note says otherwise. A hybrid gives the oxide the widest gap of these, and is the least suited to the metal. The learned potential PET-MAD relaxed 27 starts at this site. r²SCAN relaxed 3 of the resulting forms. Before r²SCAN's lowest form was chosen, another learned potential relaxed 64 distortions of the best so far, and r²SCAN relaxed 3 of the new forms that it gave. The lattice is the clean stack's. Every formation energy includes r²SCAN's step to a 4×4×1 mesh, which is +0.01 eV. The oxide's band edges are its bulk's in the same functional, lined up by the potential at its inner atoms. A glass's lie in the tails of its bands. The cell is neutral, so any charge on the defect comes from the electrodes, whose Fermi level sets it. Every value is for this cell's 8.8 × 10¹³ defects per cm², with no correction to a lone defect. Inside the oxide that density favours smaller charges, lowers a positive defect's levels and raises a negative one's. No value has vibrations or temperature.", "known_errors": "Against 10 measured barriers for electrons, in stacks with stoichiometric interfaces, HSE06 was 1.34 eV off on average (42% of their size), mostly too low. That failed our check, as it did no better between like cases than predicting no change. Against 8 measured barriers for electrons, in stacks with oxidised interfaces, HSE06 was 0.80 eV off on average (25% of their size), mostly too low. That failed our check, as it did no better between like cases than predicting no change. A defect's shift of the barrier had the measured sign in 9 of 9 cases in HSE06, as a median over sites, though 7 of those medians were under 0.1 eV. No formation energy or size of a shift was checked. Where this model's barriers differ from a real gate's, a defect inside the oxide can take another charge there, and its energy differs by about its charge times that. In r²SCAN, doubling the cell's area (at one k-point) lowered the formation energies of charged defects inside the oxide by 0.07 to 0.21 eV in HfO₂ (four cases, averaging 3.5% of their mean size) and by 0.4 to 0.5 eV in SiO₂ (three, 23%). It moved two in amorphous Al₂O₃ by −0.1 and +0.7 eV, the second of which had rebuilt the small cell's glass, and two at an interface by up to 0.06 eV. A harder search, from other random starts, agreed within 0.02 eV in 22 of 23 sampled cases, and lowered one O vacancy in a glass by 1.4 eV (23%). Both used only PET-MAD. Further starts from another learned potential lowered 5 of 50 cases by over 0.1 eV, by a median of 0.4 eV (19%) and up to 4.8, and the method says whether this case had those. No search annealed, so a lower form can still be missed, above all in a glass.", "notes": ["The barrier's shift is this form's, and not the defect's in general. In r²SCAN another form is 0.04 eV higher, and at this cell's density shifts it by +0.07 eV instead of +0.19.", "In HSE06 and LAK the program warned that some Bader basins are unstable, as they can be in a metal, so those atoms' charges are less sure."], "conventions": "A formation energy exchanges atoms with H₂ molecules and O₂ molecules. Edges and peaks count from the Fermi level, and the near atoms' places from the defect, with z rising through the oxide from interface 1 to 2. The barrier runs from the Fermi level to the oxide's conduction edge. The bands' shift fades towards a far electrode because the two are shorted. The barrier's shift follows that of the bands back to the nearer interface, and a positive one raises the electrode's effective work function. A peak is one in the density of Kohn–Sham states on the oxide's atoms near the defect, between −5 and +2.8 eV, and isn't a charge transition level. An orbital of both spins that lay wholly on those atoms would count as two states.", "the_site_in_the_clean_stack_in_r²SCAN": [{"atom": "O244", "bonds_angstrom": ["Al 1.79", "W 2.12", "W 2.12", "W 2.22"], "bader_charge": -1.43}], "electron_barrier_of_the_clean_interface_eV": {"HSE06": 1.41, "LAK": 1.11, "r²SCAN": 1.11, "PBEsol": 0.68}, "agreement_of_the_functionals": {"formation_energy": "the same sign in all, with a spread of 0.22 eV, or 6% of its mean size", "shift_of_the_barrier": "the same sign in all, with a spread of 0.04 eV, or 20% of its mean size"}, "relaxed_structure": {"r²SCAN": {"bonds_angstrom": {"H260": {"W72": 1.76, "Al141": 1.8}}, "new_bonds_between_host_atoms_angstrom": {"W79–O246": 2.14, "Al141–O246": 1.88}, "broken_bonds_angstrom": {"W69–O220": 3.01, "W74–O246": 3.16}, "largest_move_of_a_host_atom_angstrom": {"within 5 Å": 1.62, "beyond": 0.7}, "near_atoms_angstrom": {"H260": [0.0, 0.0, 0.0], "W72": [0.25, -0.32, -1.72], "Al141": [1.25, 0.24, 1.27], "O99": [0.12, 1.54, 1.77], "O121": [0.84, -1.4, 1.76], "Al153": [-1.59, 1.53, 1.45], "O225": [-1.74, 2.04, -0.22], "O246": [2.75, 0.22, 0.14], "O248": [-0.76, -2.73, -0.03], "W73": [-2.32, 0.38, -1.64], "O226": [-2.28, -0.06, 1.76], "W68": [0.04, 2.43, -1.55], "Al167": [-0.61, -2.47, 1.76], "O251": [1.57, 2.89, -0.01], "W76": [0.48, -2.95, -1.53], "W79": [2.8, -1.01, -1.6], "Al219": [-3.24, -0.95, 0.55]}}}, "other_minima_without_the_electronic_search": {"r²SCAN": [{"eV_higher": 0.03, "bonded_to": "two W"}, {"eV_higher": 0.09, "bonded_to": "one Al and one W"}, {"eV_higher": 0.24, "bonded_to": "three W"}]}, "electrons": {"HSE06": {"oxide_edges_nearest_the_defect_in_the_clean_stack_eV": {"valence": -4.03, "conduction": 1.41}, "those_edges_as_the_layer_of_defects_shifts_them_eV": {"valence": -3.86, "conduction": 1.58}, "peaks_that_it_adds_in_that_gap": "none found", "bader_electrons_gained_by_the_electrode": 0.63, "bader_charges": {"H260": -0.6, "W72": 0.24, "Al141": 2.56}, "their_changes_from_the_clean_stack": {"W72": -0.07, "Al141": -0.01}, "spin_on_the_near_atoms_muB": 0.0, "shift_of_the_oxide's_bands_eV_by_distance_from_that_interface": {"4 Å": 0.18, "7 Å": 0.16, "10 Å": 0.1, "13 Å": 0.08, "15 Å": 0.04}}, "LAK": {"oxide_edges_nearest_the_defect_in_the_clean_stack_eV": {"valence": -3.38, "conduction": 1.11}, "those_edges_as_the_layer_of_defects_shifts_them_eV": {"valence": -3.21, "conduction": 1.27}, "peaks_that_it_adds_in_that_gap": "none found", "bader_electrons_gained_by_the_electrode": 0.65, "bader_charges": {"H260": -0.65, "W72": 0.28, "Al141": 2.58}, "their_changes_from_the_clean_stack": {"W72": -0.02, "Al141": -0.01}, "spin_on_the_near_atoms_muB": 0.0, "shift_of_the_oxide's_bands_eV_by_distance_from_that_interface": {"4 Å": 0.18, "7 Å": 0.15, "10 Å": 0.1, "13 Å": 0.08, "15 Å": 0.04}}, "r²SCAN": {"oxide_edges_nearest_the_defect_in_the_clean_stack_eV": {"valence": -3.26, "conduction": 1.11}, "those_edges_as_the_layer_of_defects_shifts_them_eV": {"valence": -3.11, "conduction": 1.26}, "peaks_that_it_adds_in_that_gap": "none found", "bader_electrons_gained_by_the_electrode": 0.63, "bader_charges": {"H260": -0.61, "W72": 0.23, "Al141": 2.57}, "their_changes_from_the_clean_stack": {"W72": -0.05, "Al141": -0.01}, "spin_on_the_near_atoms_muB": 0.0, "shift_of_the_oxide's_bands_eV_by_distance_from_that_interface": {"4 Å": 0.16, "7 Å": 0.14, "10 Å": 0.09, "13 Å": 0.07, "15 Å": 0.04}}, "PBEsol": {"oxide_edges_nearest_the_defect_in_the_clean_stack_eV": {"valence": -2.94, "conduction": 0.68}, "those_edges_as_the_layer_of_defects_shifts_them_eV": {"valence": -2.8, "conduction": 0.82}, "peaks_that_it_adds_in_that_gap": "none found", "bader_electrons_gained_by_the_electrode": 0.62, "bader_charges": {"H260": -0.56, "W72": 0.18, "Al141": 2.51}, "their_changes_from_the_clean_stack": {"W72": -0.09, "Al141": -0.02}, "spin_on_the_near_atoms_muB": 0.0, "shift_of_the_oxide's_bands_eV_by_distance_from_that_interface": {"4 Å": 0.15, "7 Å": 0.13, "10 Å": 0.08, "13 Å": 0.07, "15 Å": 0.03}}}, "run_times": ["search of the defect's forms with the learned potential PET-MAD (259 atoms): 354 s on 16 vCPUs (Intel Xeon).", "relaxation with r²SCAN, 7 runs (259 atoms): 66 to 1,005 s each on 16 vCPUs (AMD EPYC, AMD EPYC 9755, Intel Xeon, Intel Xeon 6975P-C).", "single point with r²SCAN, 2 runs (259 atoms): 133 to 381 s each on 32 vCPUs (AMD EPYC).", "relaxations with a learned potential, and not DFT (259 atoms): 14 s on one shared H100.", "relaxation with r²SCAN (259 atoms): 24 s on one H100.", "single point with r²SCAN, 2 runs (259 atoms): 14 to 35 s each on one H100.", "single point with HSE06 (259 atoms): 115 s on one H200.", "single point with HSE06 (259 atoms): 165 s on one H100.", "single point with LAK (259 atoms): 511 s on 32 vCPUs (AMD EPYC).", "single point with LAK (259 atoms): 49 s on one H100.", "single point with PBEsol (259 atoms): 203 s on 32 vCPUs (AMD EPYC).", "single point with PBEsol (259 atoms): 24 s on one H100."]}